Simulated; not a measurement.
{"formula": "MnZrS4", "space_group": "P2/m", "property": "orbital make-up of the electronic states", "method": {"name": "r²SCAN+rVV10, with Löwdin's projections of the states", "program": "our DFT code", "known_error": "In our tests on 61 crystals, our DFT code and VASP agreed within 0.05 eV on a centre and 1 point on a share nine times in ten, but another choice of orbitals often changes a share by 10 to 60% of itself, and typically moves a centre by 0.1 eV, or by 0.3 for an early metal's d and 0.7 for a metal's p."}, "notes": ["Our DFT code projects the states on free atoms' orbitals, made orthogonal by Löwdin's method, and our own script averages over energy, so counts and shares are approximate.", "A shell's centre is the mean energy of the middle 80% of its filled states, over all its element's atoms, and its marks are the means around their 10% and 90% points. Its count includes its share of the bonds, so a formally empty shell has one too.", "Energies are from the valence-band top, and states are counted down to −12 eV, or −17 for Zr 4d and S 3p. A shell may have gaps between its marks, so its centre is a mean and needn't be a level. Weight in a distant band can pull a mark far out, and the centre too.", "The shares of the highest filled and the lowest empty state are means over any states that are degenerate with them. Those within 0.3 eV can differ, since a flatter band nearby can outweigh that state.", "The rest of the states lies in shells that aren't named, such as most elements' outer s, or in no orbital, as between the atoms. Most metals' empty p shells aren't projected on, so their neighbours' counts and shares take in part of that weight.", "The remaining notes are on the crystal's structure and ground state.", "Without a U, the gap in r²SCAN+rVV10 of a compound with moments on an open d shell can be several times too narrow.", "r²SCAN+rVV10 can choose the wrong magnetic order, or give one to a crystal that really has none."], "values": {"filled_shells": {"Mn 3d": {"electrons_per_atom": 5.2, "centre_eV": -3.58, "lower_mark_eV": -4.9, "upper_mark_eV": -2.0}, "Zr 4d": {"electrons_per_atom": 2.6, "centre_eV": null, "lower_mark_eV": null, "upper_mark_eV": -1.7}, "S 3p": {"electrons_per_atom": 4.6, "centre_eV": -2.82, "lower_mark_eV": -4.8, "upper_mark_eV": -1.0}}, "shares_within_0.3_eV_of_the_valence_band_top_percent": {"S 3p": 95, "Zr 4d": 2, "Mn 3d": 1, "the rest": 2}, "shares_within_0.3_eV_of_the_conduction_band_bottom_percent": {"S 3p": 44, "Mn 3d": 33, "Zr 4d": 18, "the rest": 5}, "shares_of_the_highest_filled_state_percent": {"S 3p": 98, "the rest": 2}, "shares_of_the_lowest_empty_state_percent": {"S 3p": 43, "Mn 3d": 32, "Zr 4d": 20, "the rest": 5}}, "structure": {"cell": {"a": 6.035, "b": 3.533, "c": 5.752, "beta": 89.4}, "sites": [["Mn", "1a", 0, 0, 0], ["Zr", "1e", 0.5, 0.5, 0], ["S", "2m", 0.312, 0, 0.2514], ["S", "2n", 0.1443, 0.5, 0.765]], "relaxed_in": "r²SCAN+rVV10", "starting_structure": "a calculated one from the Alexandria database"}, "ground_state": {"method": "r²SCAN+rVV10", "program": "our DFT code", "energy_above_hull_meV_per_atom": 106, "magnetic_order": "antiferromagnetic"}, "notes_on_the_results": {"notes": ["Part of Zr 4d lies far down, among the s bands, which pull its lower mark down to −11.0 eV, and can pull its centre too, which comes out at −3.86 eV, so neither is given as a value."]}, "run_times": {"this_property": ["Our DFT code, r²SCAN+rVV10 single point with density of states (12 atoms, 120 k-points, 800-point k-mesh for the density of states, spin-polarised): 43 s on 16 vCPUs (Intel Xeon)."]}}